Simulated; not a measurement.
{"title": "Diffusion of W through Au, by vacancies", "series": ["Guests in Au, on the host's site", "W in elemental metals, on the host's site"], "method": "Plane-wave PAW DFT in our DFT code, in a neutral periodic cell of the ideal crystal, of fixed size, at 0 K, with no zero-point energy or spin–orbit coupling. The learned potential PET-MAD-S 1.6 proposed starting structures, and gives none of the values. r²SCAN relaxed them with quicker settings: a 2×2×2 k-mesh, a smearing of 0.2 eV, coarser grids, larger cores for a host's late metals, and plane waves that fade out around 390 eV. r²SCAN's energies are single points at those structures, on a 6×6×6 mesh (interpolated from a coarser one) with that cutoff at 450 eV and a search for lower electronic and magnetic states, and are extrapolated from a smearing of 0.1 eV to none. PBEsol, RPBE and optB86b-vdW gave single points on the coarse mesh, with spin only where r²SCAN has moments and with those structures stretched to each one's own lattice, and take r²SCAN's correction for the mesh.", "search": "The potential found 4 forms and tried 29 paths between them. r²SCAN then made 4 relaxations, screened the saddles that could matter by single points, and made 3 climbing-image elastic bands, from bent starts. No saddle's vibrations were calculated. The search allows one vacancy, within 5.3 Å of the guest, and at most one host atom on a wrong site, so it leaves out clusters of vacancies. This is diffusion through the perfect lattice, while in a real film grain boundaries are often much faster.", "definitions": "The migration barrier is the highest saddle of the lowest path found on which the guest can travel without end, over the defect's lowest form. The pair has to travel as a whole, so the vacancy must also get round the guest, or leave it and come back. A binding energy is positive where the two attract. The activation energies are the highest saddle over the lone guest on its site, with and without the cost of making the vacancy, and hold at low temperature while few guests are paired. But where a vacancy costs less than the binding energy, most guests on these sites are paired in equilibrium, so the one with equilibrium vacancies counts from the pair, and equals the migration barrier. Clusters aren't allowed for. A guest that prefers another sort of site has to pay that difference too. A removed host atom joins the host. A relaxation volume is by how much the defect would swell a free crystal, and directions are on the conventional cell's three axes.", "known_errors": "Against measurements, the main method's activation energies were 7% off on average (0.23 eV, and at worst 32% too low, for Pt in Pt) for self-diffusion in 9 metals, and 6% off on average (0.22 eV, and at worst 17% too high, for Al in Zr) for 14 solutes in Ni, W, Ti and Zr. Differences between guests in one host were off by 0.28 eV, which is 74% of their mean size, and 10 of the 11 over 0.3 eV had the right sign. That misses our mark for the differences. The barrier wasn't checked apart from the other terms. In tests, a final mesh 1.6 times as dense moved 9 barriers by 0.01 eV on average (0.4% of their size, and 0.03 eV at most), and 21 vacancies' formation energies by 0.03 eV on average (1.4% of their size, and 0.13 eV at most). Cells of twice the size moved 14 barriers by 0.09 eV on average (3.0% of their size, and 0.39 eV at most), and 12 vacancies' formation energies by 0.07 eV on average (2.3% of their size, and 0.29 eV at most). VASP in our DFT code's place moved 7 barriers by 0.01 eV on average (0.3% of their size, and 0.02 eV at most), and 4 vacancies' formation energies by 0.01 eV on average (0.3% of their size, and 0.02 eV at most). The search can miss a lower path or form. Of 53 routes that a test searched again, twice as hard and with other potentials, 4 ended with a saddle or a resting form over 0.1 eV lower, and 2 with one that much higher, by up to 23% of the barrier. Binding energies are less sure in proportion. The denser mesh moved 7 of them by 0.03 eV on average (9% of their size, and 0.06 eV at most), and the larger cells moved 10 by 0.04 eV (10%, and 0.14 eV at most).", "host": {"name": "Au", "structure": "face-centred cubic", "space_group": "Fm-3m (225)", "r²SCAN lattice constants, Å": [4.125, 4.125, 4.125], "r²SCAN bulk modulus, GPa": 154, "supercell": "108 sites, at least 12.37 Å from their images"}, "values": {"migration barrier, eV": {"r²SCAN": 1.48, "PBEsol": 1.89, "RPBE": 1.49, "optB86b-vdW": 1.71}, "vacancy's formation energy, eV": {"r²SCAN": 0.43, "PBEsol": 0.66, "RPBE": 0.29, "optB86b-vdW": 0.61}, "activation energy with equilibrium vacancies, eV": {"r²SCAN": 1.83, "PBEsol": 2.49, "RPBE": 1.7, "optB86b-vdW": 2.27}, "binding energy of the lowest pair, eV": {"r²SCAN": 0.08, "PBEsol": 0.06, "RPBE": 0.08, "optB86b-vdW": 0.05}, "activation energy at a fixed concentration of vacancies, eV": {"r²SCAN": 1.4, "PBEsol": 1.83, "RPBE": 1.41, "optB86b-vdW": 1.66}, "r²SCAN binding energy of a pair 5.05 Å apart, eV": 0.0, "the path's highest hop that moves the guest": {"in which": "the guest moves 3.0 Å", "its top over the lowest pair, eV": {"r²SCAN": 1.48, "PBEsol": 1.89, "RPBE": 1.49, "optB86b-vdW": 1.71}}, "directions": "That barrier is for travel in all three dimensions.", "agreement": "r²SCAN, PBEsol, RPBE and optB86b-vdW put the migration barrier from 1.48 to 1.89 eV, a spread of 28% of r²SCAN's value."}, "rates": {"about": "Each is log₁₀ of a rate in s⁻¹, as ν exp(−E/kT) with that functional's energy. ν is 2 THz, the frequency in a sine-shaped well of the limiting hop's r²SCAN height, length and mass. That leaves out the entropy and the number of equivalent hops, which can add two or more decades, and an error of 0.1 eV is 0.75 decades at 400 °C.", "one pair's passages over the highest saddle": {"100 °C": {"r²SCAN": -7.7, "PBEsol": -13.2, "RPBE": -7.8, "optB86b-vdW": -10.8}, "400 °C": {"r²SCAN": 1.2, "PBEsol": -1.9, "RPBE": 1.1, "optB86b-vdW": -0.5}, "800 °C": {"r²SCAN": 5.3, "PBEsol": 3.4, "RPBE": 5.3, "optB86b-vdW": 4.3}}, "one guest atom's, with equilibrium vacancies": {"100 °C": {"r²SCAN": -12.5, "PBEsol": -21.3, "RPBE": -10.7, "optB86b-vdW": -18.3}, "400 °C": {"r²SCAN": -1.4, "PBEsol": -6.3, "RPBE": -0.4, "optB86b-vdW": -4.7}, "800 °C": {"r²SCAN": 3.7, "PBEsol": 0.6, "RPBE": 4.3, "optB86b-vdW": 1.6}}}, "the lowest form, in r²SCAN": {"form": "The guest is on a site of Au, 0.04 Å from its centre. Empty site: Au (4.1 Å from the guest).", "guest's nearest atoms' distances, Å": {"Au": [2.85, 2.85, 2.85, 2.85, 2.86, 2.86, 2.86, 2.86, 2.88, 2.88, 2.88, 2.88]}, "guest's Bader charge, e": 1.2, "guest's Bader volume, Å³": 14.6, "guest's moment, μB": 1.57, "relaxation volume, Å³": -7.3, "guest's moment in the other methods, μB": {"PBEsol": 0.0, "RPBE": 0.98, "optB86b-vdW": 0.0}, "atoms around the guest (x y z from it, Å)": "Au 2.00 -2.03 0.00; Au -2.00 -2.03 0.00; Au 0.00 -2.03 -2.00; Au 0.00 -2.03 2.00; Au -2.02 0.02 2.02; Au 2.02 0.02 2.02; Au -2.02 0.02 -2.02; Au 2.02 0.02 -2.02; Au 0.00 2.05 -2.02; Au 2.02 2.05 0.00; Au 0.00 2.05 2.02; Au -2.02 2.05 0.00"}, "the highest saddle, in r²SCAN": {"on a hop in which": "the guest moves 3.0 Å", "guest's nearest atoms' distances, Å": {"Au": [2.68, 2.68, 2.68, 2.68, 2.95, 2.95, 2.96, 2.96]}, "guest's Bader charge, e": 1.12, "guest's Bader volume, Å³": 18.2, "guest's moment, μB": 2.34, "relaxation volume, Å³": -2.9, "atoms around the guest (x y z from it, Å)": "Au -1.03 1.03 2.25; Au 1.02 -1.02 2.25; Au -1.03 1.03 -2.25; Au 1.02 -1.02 -2.26; Au 0.82 -2.83 0.00; Au 2.83 -0.82 0.00; Au -2.84 0.83 0.00; Au -0.83 2.84 0.00"}, "path": {"about": "Energies here are r²SCAN's with the quicker settings, over form A, which is the lowest with the final ones. These hops can be repeated without end, and each round advances the guest by 2.06 Å along [0 0 1] on average.", "forms": {"A": {"energy, eV": 0.0, "form": "The guest is on a site of Au, 0.04 Å from its centre. Empty site: Au (4.1 Å from the guest)."}, "B": {"energy, eV": 0.25, "form": "The guest is on a site of Au, 0.04 Å from its centre. Empty site: Au (3.0 Å from the guest)."}}, "hops": [{"from": "A", "to": "B", "in which": "an atom of Au moves 2.87 Å", "top, eV": 0.66}, {"from": "B", "to": "B", "in which": "the guest moves 3.0 Å", "top, eV": 1.57}, {"from": "B", "to": "A", "in which": "an atom of Au moves 2.87 Å", "top, eV": 0.66}]}, "run_times": ["r²SCAN relaxation of the perfect supercell, in our DFT code (108 atoms): 112 s on 16 vCPUs (AMD EPYC).", "r²SCAN single points at the full cutoff, on the fine mesh with a search for lower electronic states, and on the coarse mesh, in our DFT code, 6 runs (107 to 108 atoms): 36 to 47 s each on one H100.", "single points in PBEsol, RPBE, optB86b-vdW, in our DFT code, 4 runs (107 to 108 atoms): 10 to 99 s each on one H100.", "relaxations of a reference crystal or molecule in each functional, in our DFT code, 4 runs (1 atoms): 5 to 14 s each on 8 vCPUs (AMD EPYC, Intel Xeon).", "a search for forms and paths with the learned potential PET-MAD-S 1.6, which only proposes structures (107 atoms): 429 s on 8 vCPUs (AMD EPYC).", "a stretch of the search for the lowest path, which is many r²SCAN relaxations and elastic bands, in our DFT code (107 atoms): 150 s on one H100.", "a search for single sites' forms with the learned potential PET-MAD-S 1.6, which only proposes structures, 2 runs (107 to 108 atoms): 152 to 205 s each on 4 vCPUs (AMD EPYC, Intel Xeon).", "r²SCAN relaxations of one site, in our DFT code, 2 runs (107 to 108 atoms): 84 to 476 s each on 8 vCPUs (AMD EPYC, AMD EPYC 9755)."]}